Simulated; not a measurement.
{"series": "Hf(cyclo[CCHCHCHCH])(Cp)* → Hf(Cp)* + cyclo[CCHCHCHCH]* (Cp is cyclopentadienyl, C5H5), on the clean faces of conductors", "what_changes": "the face", "about": "These values are gathered from the members' own records, and the series may have further members that aren't given here. A pair of members is compared in the methods that have both. The methods disagree on it if two put it in opposite orders, each by more than any stated margin, and it's otherwise too close to tell if one is within that margin. Signs are counted likewise. A percentage is null where the mean size is within the margin. Agreement between methods doesn't show that they're right.", "quantities": [{"quantity": "the reaction's energy, in eV", "methods_and_checks": ["Plane-wave PAW DFT. rev-vdW-DF2 made the structures and vibrations, from starts that learned potentials proposed, and r²SCAN+rVV10, optB88-vdW and RPBE are single points on those structures. optB88-vdW is close kin to rev-vdW-DF2, so their agreement shows little, and RPBE has no dispersion, so it binds large fragments too weakly. A star marks what is adsorbed. Each fragment is alone in its cell on a clean face, where a film that grows is crowded and rough. Energies are electronic, with no zero-point energy unless they say so. Against 9 binding energies of H, O and small molecules on Ru, Rh and Ir, derived from measurements, the mean absolute error was 0.33 eV (29% of the mean size) in rev-vdW-DF2, 0.49 (43%) in r²SCAN+rVV10, 0.33 (29%) in optB88-vdW and 0.29 (25%) in RPBE. In rev-vdW-DF2, all of them were too strong. RPBE's error is mostly that of NH₃ and two alkanes, which it binds too weakly or not at all. In rev-vdW-DF2, 7 differences between them of over 0.2 eV (0.61 on average) were 25% off, and 100% had the right sign. So rev-vdW-DF2 missed our pass mark (0.2 eV and 25%, with differences under 50% off and 85% right in sign). Trends between faces are barely tested. No measured case had a halogen, a precursor or a large ligand, or was on Mo or a compound. In all 26 whole reactions that were checked against tabulated enthalpies (of metal halides, carbonyls and RuO₄), all four methods put the way from the gaseous precursor to the film too far uphill, by a mean 1.6 to 1.9 eV a molecule (47% to 57% of the mean size). Their spread doesn't show this error, and how it's shared among the steps is unknown."], "members": [{"member": "HfN(100)", "rev-vdW-DF2": 1.2, "r²SCAN+rVV10": 1.05, "optB88-vdW": 1.14, "RPBE": 0.82}, {"member": "HfSi(210)", "rev-vdW-DF2": 0.3, "r²SCAN+rVV10": 0.43, "optB88-vdW": 0.29, "RPBE": 0.13}], "agreement": {"margin": 0.05, "all methods but RPBE": {"on_each_member's_sign": {"agree": 2, "disagree": 0}, "on_each_pair's_order": {"agree": 1, "disagree": 0}}, "all methods": {"on_each_member's_sign": {"agree": 2, "disagree": 0}, "on_each_pair's_order": {"agree": 1, "disagree": 0}}, "r²SCAN+rVV10 against rev-vdW-DF2": {"on_each_member's_sign": {"agree": 2, "disagree": 0}, "on_each_pair's_order": {"agree": 1, "disagree": 0}, "mean_difference": -0.01, "mean_absolute_difference_as_percent_of_the_mean_size": 18.7, "mean_absolute_difference_in_changes_between_members_as_percent_of_their_mean_size": 31.1}, "optB88-vdW against rev-vdW-DF2": {"on_each_member's_sign": {"agree": 2, "disagree": 0}, "on_each_pair's_order": {"agree": 1, "disagree": 0}, "mean_difference": -0.035, "mean_absolute_difference_as_percent_of_the_mean_size": 4.7, "mean_absolute_difference_in_changes_between_members_as_percent_of_their_mean_size": 5.6}, "RPBE against rev-vdW-DF2": {"on_each_member's_sign": {"agree": 2, "disagree": 0}, "on_each_pair's_order": {"agree": 1, "disagree": 0}, "mean_difference": -0.275, "mean_absolute_difference_as_percent_of_the_mean_size": 36.7, "mean_absolute_difference_in_changes_between_members_as_percent_of_their_mean_size": 23.3}}}, {"quantity": "the barrier, as the rise from the reactants to the highest of them, the top and the products, in eV", "methods_and_checks": ["Plane-wave PAW DFT. rev-vdW-DF2 made the structures and vibrations, from starts that learned potentials proposed, and r²SCAN+rVV10, optB88-vdW and RPBE are single points on those structures. optB88-vdW is close kin to rev-vdW-DF2, so their agreement shows little, and RPBE has no dispersion, so it binds large fragments too weakly. A star marks what is adsorbed. Each fragment is alone in its cell on a clean face, where a film that grows is crowded and rough. Energies are electronic, with no zero-point energy unless they say so. Against 15 barriers of small molecules on Ru, Rh, Ir and NiAl, derived from measurements (three are those of functionals that match molecular beams, one of them RPBE), the mean absolute error was 0.41 eV (46% of the mean size) in rev-vdW-DF2, 0.50 (55%) in r²SCAN+rVV10, 0.35 (39%) in optB88-vdW and 0.16 (18%) in RPBE. On average rev-vdW-DF2 put the 7 from the gas 0.56 eV (77%) too low, the 5 splittings on the surface 0.29 eV (31%) too low and the 3 recombinations 0.28 eV (22%) too high. In rev-vdW-DF2, 29 differences between them of over 0.2 eV (0.87 on average) were 58% off, and 86% had the right sign. So rev-vdW-DF2 missed our pass mark (0.2 eV and 25%, with differences under 50% off and 85% right in sign). RPBE met it. Trends between faces are barely tested. No measured case had a halogen, a precursor or a large ligand, or was on Mo or a silicide. In all 26 whole reactions that were checked against tabulated enthalpies (of metal halides, carbonyls and RuO₄), all four methods put the way from the gaseous precursor to the film too far uphill, by a mean 1.6 to 1.9 eV a molecule (47% to 57% of the mean size). Their spread doesn't show this error, and how it's shared among the steps is unknown."], "members": [{"member": "HfN(100)", "rev-vdW-DF2": 1.67, "r²SCAN+rVV10": 1.53, "optB88-vdW": 1.64, "RPBE": 1.49}, {"member": "HfSi(210)", "rev-vdW-DF2": 0.94, "r²SCAN+rVV10": 1.05, "optB88-vdW": 0.91, "RPBE": 0.77}], "agreement": {"margin": 0.05, "all methods but RPBE": {"on_each_member's_sign": {"agree": 2, "disagree": 0}, "on_each_pair's_order": {"agree": 1, "disagree": 0}}, "all methods": {"on_each_member's_sign": {"agree": 2, "disagree": 0}, "on_each_pair's_order": {"agree": 1, "disagree": 0}}, "r²SCAN+rVV10 against rev-vdW-DF2": {"on_each_member's_sign": {"agree": 2, "disagree": 0}, "on_each_pair's_order": {"agree": 1, "disagree": 0}, "mean_difference": -0.015, "mean_absolute_difference_as_percent_of_the_mean_size": 9.6, "mean_absolute_difference_in_changes_between_members_as_percent_of_their_mean_size": 34.2}, "optB88-vdW against rev-vdW-DF2": {"on_each_member's_sign": {"agree": 2, "disagree": 0}, "on_each_pair's_order": {"agree": 1, "disagree": 0}, "mean_difference": -0.03, "mean_absolute_difference_as_percent_of_the_mean_size": 2.3, "mean_absolute_difference_in_changes_between_members_as_percent_of_their_mean_size": 0.0}, "RPBE against rev-vdW-DF2": {"on_each_member's_sign": {"agree": 2, "disagree": 0}, "on_each_pair's_order": {"agree": 1, "disagree": 0}, "mean_difference": -0.175, "mean_absolute_difference_as_percent_of_the_mean_size": 13.4, "mean_absolute_difference_in_changes_between_members_as_percent_of_their_mean_size": 1.4}}}]}